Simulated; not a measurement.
{"formula": "MnS2", "space_group": "Pa-3", "property": "the elastic constants, and the bulk, shear and Young's moduli", "method": {"name": "small strains, starting from the crystal as relaxed in PBEsol", "program": "our DFT code", "run_in": "PBEsol", "as_run": ["Our DFT code strained the relaxed crystal, in PBEsol."], "in_general": "The cell is strained slightly along each independent direction, its atoms are relaxed, and the elastic constants are read from the stresses, in the ground state's own method and magnetic order. The moduli are Hill's means for a dense polycrystal at 0 K. They say how a perfect crystal gives at first, and nothing of when it yields or breaks. Our DFT code, VASP or ABINIT gives the forces and stresses, and our own scripts fit the constants to them. Outside our DFT code they also relax the atoms, and they correct VASP's stress for its cutoff.", "caveats": ["The ground state's runs didn't search the filling of the open d or f shell, so a state of lower energy, perhaps with a gap, may have been missed."]}, "notes": ["Our DFT code strained the relaxed crystal, in PBEsol."], "structure": {"cell": {"a": 5.436}, "sites": [["Mn", "4a", 0, 0, 0], ["S", "8c", 0.3804, 0.3804, 0.3804]], "relaxed_in": "PBEsol", "starting_structure": "a measured one from the Crystallography Open Database"}, "values": {"bulk_modulus_in_GPa": 163, "shear_modulus_in_GPa": 110, "Young's_modulus_in_GPa": 270}, "notes_on_the_results": {"notes": ["Elastic constants in GPa (atoms relaxed under strains of about 2%): C₁₁ = 389, C₁₂ = 50.3, C₄₄ = 82.2.", "A polycrystal, by Hill's mean: bulk modulus 163 GPa, shear modulus 110 GPa, Young's modulus 270 GPa, Poisson's ratio 0.22."]}, "run_times": {"this_calculation": ["Our DFT code, PBEsol relaxation in a fixed cell for the elastic constants, 3 runs (12 atoms, 13×13×13 k-mesh, spin-polarised): from 21 s (1 step) to 4.2 min (4 steps) on 16 vCPUs, summing to 6.8 min."]}}